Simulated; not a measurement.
{"formula": "Ca3Al2N4", "space_group": "P2_12_12_1", "property": "orbital make-up of the electronic states", "method": {"name": "r²SCAN, with Löwdin's projections of the states", "program": "our DFT code", "known_error": "In our tests on 61 crystals, our DFT code and VASP agreed within 0.05 eV on a centre and 1 point on a share nine times in ten, but another choice of orbitals often changes a share by 10 to 60% of itself, and typically moves a centre by 0.1 eV, or by 0.3 for an early metal's d and 0.7 for a metal's p."}, "notes": ["Our DFT code projects the states on free atoms' orbitals, made orthogonal by Löwdin's method, and our own script averages over energy, so counts and shares are approximate.", "A shell's centre is the mean energy of the middle 80% of its filled states, over all its element's atoms, and its marks are the means around their 10% and 90% points. Its count includes its share of the bonds, so a formally empty shell has one too.", "What a shell has below the lowest energy that is counted, as in the 2s bands of N, O and F, is left out, so its count can be short.", "Energies are from the valence-band top, and states are counted down to −12 eV. A shell may have gaps between its marks, so its centre is a mean and needn't be a level. Weight in a distant band can pull a mark far out, and the centre too.", "The shares of the highest filled and the lowest empty state are means over any states that are degenerate with them. Those within 0.3 eV can differ, since a flatter band nearby can outweigh that state.", "The empty d shell of Ca is projected on for the shares, and not for the counts.", "The d shell of Ca is wide enough to take in part of the neighbours' states, so its weight in the filled states can be too high.", "The remaining notes are on the crystal's structure and ground state.", "The gap in r²SCAN is typically 20 to 30% too narrow, by our tests."], "caution": "Some of these results are doubtful; see the notes after them.", "values": {"filled_shells": {"Al 3p": {"electrons_per_atom": 1.0, "centre_eV": -2.76, "lower_mark_eV": -4.2, "upper_mark_eV": -1.2}, "N 2p": {"electrons_per_atom": 4.7, "centre_eV": -1.61, "lower_mark_eV": -4.1, "upper_mark_eV": -0.3}}, "shares_within_0.3_eV_of_the_valence_band_top_percent": {"N 2p": 85, "Ca 3d": 11, "Al 3p": 1, "the rest": 4}, "shares_within_0.3_eV_of_the_conduction_band_bottom_percent": {"Ca 3d": 23, "N 2p": 7, "Al 3p": 2, "the rest": 68}, "shares_of_the_highest_filled_state_percent": {"N 2p": 85, "Ca 3d": 11, "the rest": 3}, "shares_of_the_lowest_empty_state_percent": {"Ca 3d": 19, "N 2p": 3, "Al 3p": 2, "the rest": 77}}, "structure": {"cell": {"a": 5.809, "b": 10.668, "c": 15.826}, "sites": [["Ca", "4a", 0.0022, 0.0105, 0.4265], ["Ca", "4a", 0.0327, 0.5093, 0.6799], ["Ca", "4a", 0.0368, 0.9719, 0.2038], ["Ca", "4a", 0.2077, 0.7586, 0.5617], ["Ca", "4a", 0.222, 0.7326, 0.9412], ["Ca", "4a", 0.2394, 0.7361, 0.3332], ["Al", "4a", 0.0074, 0.0183, 0.6309], ["Al", "4a", 0.0137, 0.9911, 0.0069], ["Al", "4a", 0.2368, 0.2436, 0.6283], ["Al", "4a", 0.2447, 0.7503, 0.7486], ["N", "4a", 0.0194, 0.1664, 0.7035], ["N", "4a", 0.0226, 0.2081, 0.328], ["N", "4a", 0.1186, 0.3651, 0.1724], ["N", "4a", 0.1197, 0.3727, 0.5656], ["N", "4a", 0.1289, 0.8872, 0.6907], ["N", "4a", 0.1293, 0.1265, 0.9421], ["N", "4a", 0.2183, 0.526, 0.4113], ["N", "4a", 0.2254, 0.0956, 0.5553]], "relaxed_in": "r²SCAN", "starting_structure": "a measured one from the Crystallography Open Database"}, "ground_state": {"method": "r²SCAN", "program": "our DFT code", "energy_above_hull_meV_per_atom": 0, "magnetic_order": "none"}, "notes_on_the_results": {"notes": ["The rest of the states lies in shells that aren't named, such as most elements' outer s, or in no orbital, as between the atoms. At the conduction-band bottom it is so large that the named shells are a poor description. Most metals' empty p shells aren't projected on, so their neighbours' counts and shares take in part of that weight."]}, "run_times": {"this_property": ["Our DFT code, r²SCAN single point with density of states, 2 runs (72 atoms, 45 k-points, 240-point k-mesh for the density of states): 12 min each on 16 vCPUs (AMD EPYC).", "Of these, the runs added for the analysis of the shells (methods run: r²SCAN) used 3.1 vCPU-hours.", "Of these, the runs added for the analysis of the band edges (methods run: r²SCAN) used 3.2 vCPU-hours.", "A calculation may also rest on runs that weren't added for it."]}}